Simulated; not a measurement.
{"formula": "CaFeP2O7", "space_group": "P-1", "property": "lattice thermal conductivity", "of": {"temperature_K": 300}, "method": {"name": "the phonons' Boltzmann equation with three-phonon, four-phonon and isotope scattering but none by spins, and wave-like tunnelling between branches, on forces from r²SCAN+U", "program": "The DFT code, phono3py 4.13 and FourPhonon 1.3, with our own scripts for the force constants", "known_error": "In our test of r²SCAN near 300 K on 7 crystals with such strongly damped phonons, it was typically a factor of 1.4 from the measured value, and mostly too low. None of those was a metal or a magnet, or held hydrogen."}, "notes": ["The crystal is taken as perfectly ordered, and any mixing of its elements on one kind of site, as in a solid solution, would usually lower the conductivity, and greatly if their masses differ widely.", "The conductivity is a mean over directions, for the perfect lattice as it is at 0 K, whether or not that survives to this temperature.", "The force constants were fitted to the forces in 70 randomly displaced supercells, with Born charges found by perturbation theory with PBEsol+U, on the crystal as relaxed in that, with a U of 3.5 eV on Fe.", "The forces are those of the antiferromagnetic state that was calculated, at 0 K. Heat that the spins carry is left out, and so is their scattering of phonons. That scattering would lower the lattice's part, above all where the spins are disordered. In our test at 300 K, MnF₂, MnO and MnTe, and NiO and Fe₂O₃ with a U, came out at 0.7 to 1.4 times their measured conductivities, but Cr₂O₃ at 3.4 times.", "The strongest bonds set the cubic forces' share, which says little of a loosely held atom.", "The carriers' medians are weighted by the heat that each mode carries, and that of the free path needn't be the product of the other two. These medians follow whichever modes still carry the heat, so more scattering can raise them.", "Branches are counted from the lowest at each wavevector.", "The phonons' mesh has 343 wavevectors, and a listed mode's share of the heat is that of all its equivalent wavevectors together. The modes nearest Γ also stand for the longer waves that the mesh misses, so their shares, and those of the lowest frequencies, depend on the mesh. The four-phonon rates are sampled at random, so the lifetime and share of a mode that is scattered mostly that way can be far off.", "Tunnelling between branches is in the conductivity, and is left out of the shares of the heat and of the medians.", "An element's sites are numbered in the order in which the structure lists them.", "The heat capacity and the diffusivity too are the vibrations' alone.", "Wavevectors q are in the reciprocal axes of the conventional cell.", "The remaining notes are on the crystal's structure and ground state.", "In our tests on oxides, the gap in r²SCAN with a U missed measured ones by 0.5 eV on average, and was about as often too wide as too narrow.", "r²SCAN+U can choose the wrong magnetic order, or give one to a crystal that really has none."], "caution": "Some of these results are doubtful; see the notes after them.", "values": {"conductivity_W_per_m_K": 1.6, "conductivity_by_axis_W_per_m_K": {"a": 2.1, "b": 1.5, "c": 1.4}, "principal_conductivities_W_per_m_K": [1.2, 1.6, 2.1], "isotopically_pure_conductivity_W_per_m_K": 1.6, "conductivity_in_100_nm_grains_W_per_m_K": 1.5, "conductivity_by_axis_within_one_100_nm_grain_W_per_m_K": {"a": 1.9, "b": 1.4, "c": 1.3}, "frequency_below_which_heat_is_carried_in_100_nm_grains_cm-1": {"50%": 117, "90%": 369}, "percent_of_heat_by_the_lowest_three_branches_in_100_nm_grains": 37, "lattice_thermal_diffusivity_mm2_per_s": 0.68, "isochoric_heat_capacity_MJ_per_m3_K": 2.38, "heat_carriers": {"median_free_path_nm": 2.1, "median_speed_km_per_s": 2.3, "median_lifetime_ps": 0.95, "percent_of_heat_capacity_that_carries_half_the_heat": 3.3}, "frequency_below_which_heat_is_carried_cm-1": {"50%": 106, "90%": 344}, "percent_of_heat_by_frequency_cm-1": {"0 to 100": 47, "100 to 200": 29, "200 to 300": 12, "300 to 400": 3, "400 to 500": 1, "500 to 600": 4, "over 600": 4}, "percent_of_heat_by_branch": {"1": 18, "2": 16, "3": 7, "4": 7, "5": 5, "6": 4, "7 to 66": 43}, "modes_that_carry_the_most_heat": [{"branch": 1, "at": "q = (1/7, 0, 0)", "equivalent_wavevectors": 2, "frequency_cm-1": 26, "speed_km_per_s": 3.3, "lifetime_ps": 33, "percent_of_heat": 6.0}, {"branch": 3, "at": "q = (1/7, 0, 0)", "equivalent_wavevectors": 2, "frequency_cm-1": 59, "speed_km_per_s": 7.1, "lifetime_ps": 3.9, "percent_of_heat": 3.2}, {"branch": 1, "at": "q = (1/7, 1/7, 0)", "equivalent_wavevectors": 2, "frequency_cm-1": 37, "speed_km_per_s": 3.6, "lifetime_ps": 12, "percent_of_heat": 2.4}, {"branch": 1, "at": "q = (0, 1/7, 0)", "equivalent_wavevectors": 2, "frequency_cm-1": 24, "speed_km_per_s": 3.2, "lifetime_ps": 11, "percent_of_heat": 1.8}, {"branch": 2, "at": "q = (0, 1/7, −1/7)", "equivalent_wavevectors": 2, "frequency_cm-1": 34, "speed_km_per_s": 3.1, "lifetime_ps": 8.7, "percent_of_heat": 1.2}, {"branch": 2, "at": "q = (0, 0, 1/7)", "equivalent_wavevectors": 2, "frequency_cm-1": 26, "speed_km_per_s": 3.4, "lifetime_ps": 5.1, "percent_of_heat": 1.0}, {"branch": 4, "at": "q = (1/7, 0, −1/7)", "equivalent_wavevectors": 2, "frequency_cm-1": 78, "speed_km_per_s": 5.2, "lifetime_ps": 2.8, "percent_of_heat": 1.0}, {"branch": 2, "at": "q = (1/7, 0, 1/7)", "equivalent_wavevectors": 2, "frequency_cm-1": 34, "speed_km_per_s": 4.2, "lifetime_ps": 3.1, "percent_of_heat": 0.9}], "heat_capacity_weighted_anharmonic_linewidth_percent_of_frequency": 4.6, "cubic_forces_at_classical_thermal_displacements_percent_of_harmonic": 13, "four_phonon_percent_of_heat_carrying_phonons_scattering": 17, "tunnelling_percent_of_conductivity": 36}, "structure": {"cell": {"a": 6.505, "b": 6.561, "c": 6.508, "alpha": 87.37, "beta": 67.38, "gamma": 82.38}, "sites": [["Ca", "2i", 0.2363, 0.1187, 0.2945], ["Fe", "2i", 0.3962, 0.3545, 0.7244], ["P", "2i", 0.1361, 0.6252, 0.1779], ["P", "2i", 0.2705, 0.859, 0.7613], ["O", "2i", 0.1028, 0.3737, 0.6518], ["O", "2i", 0.1009, 0.7671, 0.9815], ["O", "2i", 0.1255, 0.9429, 0.637], ["O", "2i", 0.2422, 0.4137, 0.0759], ["O", "2i", 0.2919, 0.7293, 0.2503], ["O", "2i", 0.3812, 0.0227, 0.8266], ["O", "2i", 0.4527, 0.6822, 0.6406]], "relaxed_in": "r²SCAN+U (U = 2.5 eV on Fe)", "starting_structure": "a calculated one from the Materials Project"}, "ground_state": {"method": "r²SCAN+U", "program": "dft", "energy_above_hull_meV_per_atom": 0, "magnetic_order": "antiferromagnetic"}, "notes_on_the_results": {"notes": ["The direction of the lowest principal value lies 33° from the normal to a and b.", "The conductivity would be 19% higher without four-phonon scattering, and unchanged in the relaxation-time approximation.", "Our own correction for the longest sound waves, which phono3py's mesh samples poorly, gives 7% of the conductivity.", "The grains' walls are taken to scatter every phonon. The conductivity in grains includes 0.58 W/(m K) of tunnelling, which was calculated again with the walls' scattering added to the modes' widths. The values by axis within one grain include tunnelling.", "Tunnelling isn't calculated again for the mean values without four-phonon scattering and with one isotope of each element, but is held at 0.58 W/(m K).", "By the fitted force constants, the lowest optical mode at Γ is 66 cm⁻¹, with 66% of its kinetic energy on Ca and 27% on O; and the lowest mode of the waves that double the cell, at q = (1/2, 0, 1/2), is 59 cm⁻¹, with 38% of its kinetic energy on O (17% on O6), 33% on Ca, 15% on Fe and 14% on P (11% on P2). A mode can be low because its atoms are heavy, so these shares needn't show which atom is held most loosely.", "At 300 K its phonons are strongly damped. Heat then also shifts their frequencies, which is left out, and can change the value by a third or more.", "A separate calculation of its harmonic spectrum, by frozen waves, found no imaginary mode at its own wavevectors."]}, "run_times": {"this_property": ["Drawing of randomly displaced supercells: 6 s on 4 vCPUs (Intel Xeon).", "r²SCAN+U single point, 74 runs (spin-polarised): from 25 s (132 atoms, 1 k-point) to 5.8 min (220 atoms, 2 k-points) on 16 vCPUs (AMD EPYC), summing to 2.8 h.", "PBEsol+U single point, 3 runs (44 atoms, spin-polarised): from 15 s (24 k-points) to 45 s (90 k-points) on 16 vCPUs (AMD EPYC), summing to 78 s.", "PBEsol+U search for the lowest filling of the orbitals (44 atoms, 8 k-points, spin-polarised, light settings): 2.0 min on 4 vCPUs (AMD EPYC).", "PBEsol+U relaxation (44 atoms, 24 k-points, spin-polarised, 9 steps): 45 s on 16 vCPUs (AMD EPYC).", "PBEsol+U single point with band energies, 2 runs (44 atoms, 90 k-points, spin-polarised): 83 s (bands at 38 k-points) and 86 s (bands at 86 k-points) on 16 vCPUs (AMD EPYC).", "PBEsol+U DFPT permittivity and Born charges with their ground state (44 atoms, 24 k-points, spin-polarised): 14 min on 16 vCPUs (AMD EPYC).", "phono3py and FourPhonon, phonon Boltzmann transport with three-phonon scattering and randomly sampled four-phonon processes, after a fit of force constants to given forces (22 atoms, 343 three-phonon q-points): 20 min on 16 vCPUs (AMD EPYC).", "Together these used 55 vCPU-hours."]}}